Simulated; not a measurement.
{"formula": "Sr3Ca4Ag4", "space_group": "Immm", "property": "orbital make-up of the electronic states", "method": {"name": "r²SCAN, with Löwdin's projections of the states", "program": "our DFT code", "known_error": "In our tests on 61 crystals, our DFT code and VASP agreed within 0.05 eV on a centre and 1 point on a share nine times in ten, but another choice of orbitals often changes a share by 10 to 60% of itself, and typically moves a centre by 0.1 eV, or by 0.3 for an early metal's d and 0.7 for a metal's p."}, "notes": ["Our DFT code projects the states on free atoms' orbitals, made orthogonal by Löwdin's method, and our own script averages over energy, so counts and shares are approximate.", "A shell's centre is the mean energy of the middle 80% of its filled states, over all its element's atoms, and its marks are the means around their 10% and 90% points. Its count includes its share of the bonds, so a formally empty shell has one too.", "Energies are from the Fermi level, and states are counted down to −12 eV. A shell may have gaps between its marks, so its centre is a mean and needn't be a level. Weight in a distant band can pull a mark far out, and the centre too.", "Densities of states are of both spins, and are converged to about 5%, except beside narrow peaks and in dips. Those at the Fermi level are averaged over about 0.1 eV, so beside a steep edge they take in its tail.", "The rest of the states lies in shells that aren't named, such as most elements' outer s, or in no orbital, as between the atoms. Most metals' empty p shells aren't projected on, so their neighbours' counts and shares take in part of that weight.", "The empty d shells of Sr and Ca are projected on for the shares, and not for the counts.", "The d shells of Sr and Ca are wide enough to take in part of the neighbours' states, so their weight at the Fermi level can be too high."], "structure": {"cell": {"a": 4.282, "b": 9.637, "c": 17.638}, "sites": [["Sr", "2a", 0, 0, 0], ["Sr", "4j", 0.5, 0, 0.3954], ["Ca", "8l", 0, 0.3126, 0.3292], ["Ag", "4h", 0, 0.2097, 0.5], ["Ag", "4i", 0, 0, 0.2485]], "relaxed_in": "r²SCAN", "starting_structure": "a calculated one from the Alexandria database"}, "values": {"filled_shells": {"Ag 4d": {"electrons_per_atom": 9.9, "centre_eV": -5.01, "lower_mark_eV": -5.2, "upper_mark_eV": -4.8}}, "states_at_the_fermi_level_per_eV_per_atom": 0.72, "mean_states_per_eV_per_atom_in_ranges_from_the_fermi_level": {"−1.5 to 0 eV": 0.5, "−0.3 to 0 eV": 0.64, "0 to 0.3 eV": 0.79, "0 to 1.5 eV": 1.01}, "shares_at_the_fermi_level_percent": {"Ca 3d": 30, "Sr 4d": 30, "Ag 4d": 1, "the rest": 39}, "states_at_the_fermi_level_per_eV_per_atom_of_its_element": {"Sr 4d": 0.79, "Ca 3d": 0.61, "Ag 4d": 0.025}}, "ground_state": {"method": "r²SCAN", "program": "our DFT code", "energy_above_hull_meV_per_atom": 42, "magnetic_order": "none"}, "notes_on_the_results": {"notes": ["Within 1.5 eV of the Fermi level the density of states, per eV and atom and averaged over about 0.1 eV, is highest (1.26) at +1.00 eV. Within 1.5 eV of the Fermi level it is lowest (0.37) at the lower end of that range."]}, "run_times": {"this_property": ["Our DFT code, r²SCAN single point with density of states, 2 runs (11 atoms, 9×9×9 k-mesh, 16×16×16 k-mesh for the density of states): 1.8 to 1.9 min each on 16 vCPUs (AMD EPYC).", "Of these, the runs added for the analysis of the shells (methods run: r²SCAN) used 29 vCPU-minutes.", "Of these, the runs added for the analysis of the Fermi level (methods run: r²SCAN) used 31 vCPU-minutes.", "A calculation may also rest on runs that weren't added for it."]}}